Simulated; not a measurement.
{"film": "amorphous In–Ga oxide (In:Ga = 1:5)", "defect": "an oxygen vacancy", "series": "Oxygen vacancies in amorphous In–Ga oxide (In:Ga = 1:5), from site to site", "method": "Plane-wave PAW DFT in our DFT code, at the one k-point (¼, ¼, ¼) and at the film's own fixed lattice. r²SCAN found the structures, with the middle of a smooth cutoff at 330 eV in the searches and then at 540 eV. HSE06, DD-PBE0 and HISS are single points at those structures, at 510 eV. DD-PBE0 has 1/ε∞ = 0.298 of exact exchange, by the film's calculated ε∞, and HISS is a double range-separated hybrid. An even number of electrons was relaxed without spin, and then tested for a lower magnetic state in r²SCAN, but in the hybrids only at saddles with a narrow gap. \"HSE06, relaxed\" is no single point, but has each structure converged again in HSE06. At each charge DFT relaxed starting structures about the site, and for a full shell that stayed there a learned potential proposed more. The lowest form at the site was taken, which needn't be the lowest in the cell. Where hops were searched, it then settled, step by step, into any lower minimum that it reaches with its electrons kept, either over less than 0.2 eV or, if that minimum is no hop away, by a way no higher than its lowest hop. Values are for the settled form unless they say otherwise. A vacancy lies at that O site of the perfect film which is left over when all O are matched to those by the least movement, so it can move while trapped electrons stay on some of the same metals. An ionised one often settles at another site, and its main level then includes that move. Annealing, which wasn't done, would let an ionised one find lower sites and the glass close up further about it, and so raise its levels. A formation energy has the Fermi level at the conduction edge, counts O from ½O₂ and H from ½H₂ at rest, and has Kumagai and Oba's correction for a charge's images. A level (q/q′) is the Fermi level at which those charges tie. Levels are counted from the same method's conduction edge in the perfect cell, with its atoms at rest, so a negative one is in the gap and a positive one in the band. That edge is at Γ, from a 2×2×2 mesh. Electrons that spread over more than a quarter of the atoms are the band's, and give no value. Atoms' shares and charges, lengths and harmonic wavenumbers are r²SCAN's. A free energy adds the ideal gas and three modes for each atom that comes or goes, and no other change in the film's vibrations or edges. To see whether the glass itself had relaxed, each full shell's form was undone, with any missing O put back in the best of up to 25 holes. A form one hop away wasn't, and may include such a gain. It's the end of one of the lowest few hops, and others may end lower. In, Ga and Zn count as bonded to O within 2.65, 2.35 and 2.5 Å, and to H within 2.45, 2.2 and 2.25. A bond to O is broken or made if it passes that by 0.15 Å on both sides. Coordinates are in Å from the O, the vacant site, the H or the middle of two H.", "film's_making": "The film is modelled by 8 cubic, periodic and stoichiometric cells of 180 atoms, with no surface and no hydrogen of their own. A learned potential cooled each from a melt, at 10 K/ps from 1,900 to 700 K, at no pressure. r²SCAN relaxed the cells to zero pressure, though a cube keeps a shear stress of about 1 GPa, and aged them: it put a vacancy (neutral, and +2) or a proton at each O, or a hydride beside each metal atom, relaxed, undid that and relaxed again, and kept any form that was over 0.04 eV lower with no O–O or metal–metal bond. A wider search can still find lower ones. A sputtered or ALD film isn't made so, and its structure may differ.", "known_errors": "At 34 sites r²SCAN's search was repeated with twice the effort and another seed. Of their 60 forms, 49 kept their energy within 0.05 eV. Seven came out lower, by up to 0.4 eV (about 30% of r²SCAN's gap), and four higher, by up to 0.75. Forms in five compositions were relaxed again in cells eight times as large, in r²SCAN at the lower cutoff and with no new search. Some bare vacancies then gave their electrons to the band, and fell by 0.4 to 1.5 eV (30% of r²SCAN's gap or more), so the small cell can hold forms that a film wouldn't. They were all three neutral ones whose filled level lay within 0.3 eV of the conduction edge, three of 13 from there to 0.7, and seven of nine at +1 within 0.6, but none of 13 deeper forms. With electrons kept at the defect, 39 levels moved by 0.05 eV (root mean square; 4% of that gap), and 81 formation energies by 0.06, but 20 others, in which more than five atoms move over 0.5 Å, by 0.18 (15%). At the same structures, 16 r²SCAN levels differed in VASP by 0.04 eV, and 40 formation energies by 0.07 (root mean squares; 3 and 5% of the gap). From each method's conduction edge, 29 levels lay on average 0.57 eV higher in r²SCAN than in the RPA with G₀W₀'s edge, and 0.40 higher in HSE06 (19 and 14% of G₀W₀'s gap). DD-PBE0's and HISS's differed from the RPA's by 2 and 5% of it (root mean squares), though their gaps are 17% wider. Where the ionised vacancy barely stays at its site, how far it settles depends on the search. ", "lab_check": "We found no measured thermodynamic level or formation energy of this defect in an amorphous film, so those and their trends with composition are unchecked. In crystalline ZnO, each method makes the vacancy deep, with no stable +1 charge, as is observed. Its filled level's depth there was 32% (1.0 eV) less than its absorption peak's energy in HSE06, which misses our bar of 0.8 eV, and 9 to 11% less in DD-PBE0 and HISS. With no bar set, 53 neutral vacancies' filled levels in amorphous InGaZnO₄ were compared with the mean optical depths of states in two sorts of transistor, which were put down to vacancies only by comparison with DFT. On average HSE06's were 17 and 31% too shallow, DD-PBE0's 36 and 13% too deep, and HISS's within 15%. HSE06's gap of amorphous InGaZnO₄ is 21% under measured ones, and DD-PBE0's and HISS's are 8 to 9% over.", "cell": {"atoms": "In12 Ga60 O108", "side_Å": 12.94, "film's_density_g/cm³": 5.5}, "site": "cell 7, site 80 (Ga3), an O that was chosen at random, apart from its cell's others", "that_O_in_the_perfect_film": {"its_metals_(and_how_many_O_each_has)": "Ga at 1.85 Å (4 O), Ga at 1.89 Å (5 O), Ga at 1.95 Å (5 O)", "Bader_charge_e": -1.32, "electron's_potential_energy_over_the_mean_at_O_eV": 0.39, "atoms_within_3.5_Å_xyz": "O 0.00 0.00 0.00; Ga -1.79 -0.08 -0.44; Ga 1.33 -0.84 1.04; Ga 0.13 1.78 -0.79; O -1.36 1.02 -1.98; O 0.44 -0.21 2.70; O 2.29 -1.43 -0.62; O -0.63 2.72 0.67; O 1.80 1.68 -1.52; O 1.79 2.14 0.99; O -0.02 -1.28 -2.72; O -2.74 1.01 0.75; O -2.57 -1.70 -0.61; Ga 1.75 -1.36 -2.34; Ga 0.42 2.48 2.28; O 1.60 -2.58 1.67"}, "cell's_gap_eV": {"r²SCAN": 2.04, "HSE06": 3.14, "DD-PBE0": 4.32, "HISS": 4.13, "HSE06, relaxed": 3.17}, "calculated_static_permittivity_in_the_correction": 11.8, "charges": [{"charge": "+2", "starting_structures": "29, of which 5 went to another place or bonding", "has_settled_at_another_O_site": {"its_metals_(and_how_many_O_each_has)": "Ga at 1.98 Å (5 O), Ga at 1.99 Å (5 O), In at 2.08 Å (4 O)", "Bader_charge_e": -1.32, "electron's_potential_energy_over_the_mean_at_O_eV": 0.66}, "from_the_chosen_site_Å": 2.74, "film's_change": {"furthest_move": "O by 2.28 Å", "move_over_0.5_Å": "2 O, 1 In and 1 Ga", "bonds_broken": "1 In–O and 4 Ga–O", "bonds_made": "3 In–O and 4 Ga–O"}, "atoms_within_3.5_Å_xyz": "Ga 1.35 0.29 1.75; O -0.38 0.25 -2.23; Ga 1.09 -0.80 -1.97; O 1.27 1.87 0.79; O 1.94 -1.24 1.04; O -0.14 -0.01 2.70; Ga -0.03 2.72 -0.44; O -1.51 2.25 0.71; Ga 0.65 -2.64 0.80; O 1.06 -2.39 -1.11; O 2.69 -0.05 -1.25; In -1.95 0.89 2.22; O -1.21 -2.82 0.35; O 1.37 2.50 -1.67; Ga 2.78 1.74 -0.70", "formation_energy_eV": {"r²SCAN": 2.85, "HSE06": 3.03, "DD-PBE0": 4.0, "HISS": 3.84, "HSE06, relaxed": 3.1}, "of_which_the_images'_correction_in_r²SCAN_eV": 0.41, "formation_energy_at_the_chosen_site,_before_it_settles_eV": {"r²SCAN": 4.09, "HSE06": 4.41, "DD-PBE0": 5.49, "HISS": 5.55, "HSE06, relaxed": 4.47}}, {"charge": "+1", "starting_structures": "5, of which 2 gave electrons to the conduction band", "trapped_electrons": {"of_the_highest_filled_level": "In with 3 O has 41% (and gains 0.52 e)"}, "has_settled_at_another_O_site": {"its_metals_(and_how_many_O_each_has)": "Ga at 1.98 Å (5 O), Ga at 1.99 Å (5 O), In at 2.08 Å (4 O)", "Bader_charge_e": -1.32, "electron's_potential_energy_over_the_mean_at_O_eV": 0.66}, "from_the_chosen_site_Å": 2.74, "film's_change": {"furthest_move": "O by 2.47 Å", "move_over_0.5_Å": "1 O", "bonds_broken": "2 In–O and 1 Ga–O", "bonds_made": "2 Ga–O"}, "trapped_electrons'_Kohn–Sham_level_eV": {"r²SCAN": -0.75, "HSE06": -1.3, "DD-PBE0": -2.33, "HISS": -1.84, "HSE06, relaxed": -1.35}, "formation_energy_eV": {"r²SCAN": 3.44, "HSE06": 3.46, "DD-PBE0": 4.01, "HISS": 4.1, "HSE06, relaxed": 3.5}, "of_which_the_images'_correction_in_r²SCAN_eV": 0.13}, {"charge": "0", "starting_structures": "30, of which 7 gave electrons to the conduction band and 1 went to another place or bonding", "trapped_electrons": {"of_the_highest_filled_level": "Ga with 3 O has 20% (and gains 0.68 e), Ga with 3 O has 19% (and gains 0.60 e)", "closest_of_those_metals": "Ga–Ga at 2.42 Å, against 3.54 in the perfect film"}, "film's_change": {"furthest_move": "Ga by 1.94 Å", "move_over_0.5_Å": "1 Ga, 2 In and 8 O", "bonds_broken": "1 In–O and 7 Ga–O", "bonds_made": "2 In–O and 3 Ga–O"}, "atoms_within_3.5_Å_xyz": "Ga -1.67 -0.30 -0.08; O -1.06 0.72 -1.64; Ga 0.06 1.99 -0.85; Ga -0.43 -1.32 1.73; O -0.63 2.53 0.76; O 1.76 1.68 -1.37; O 1.83 2.11 1.13; O -2.77 0.99 0.78; O 1.19 -2.19 1.80; O -0.02 -0.13 3.10; O 0.10 -1.46 -2.80; O -2.71 -1.67 -0.79; O 2.41 -2.16 -0.70; Ga 1.86 -1.64 -2.37; Ga 0.44 2.45 2.41", "trapped_electrons'_Kohn–Sham_level_eV": {"r²SCAN": -1.59, "HSE06": -2.36, "DD-PBE0": -3.44, "HISS": -3.06, "HSE06, relaxed": -2.39}, "formation_energy_eV": {"r²SCAN": 3.46, "HSE06": 3.18, "DD-PBE0": 3.17, "HISS": 3.17, "HSE06, relaxed": 3.18}, "a_lower_form_one_hop_away": {"hop": "the vacancy moves", "barrier_in_r²SCAN_eV": 2.04, "formation_energy_eV": {"r²SCAN": 3.33, "HSE06": 3.11, "DD-PBE0": 3.21, "HISS": 3.53, "HSE06, relaxed": 3.1}}}], "level_(+2/0)_from_the_conduction_edge_eV": {"r²SCAN": 0.31, "HSE06": 0.07, "DD-PBE0": -0.42, "HISS": -0.34, "HSE06, relaxed": 0.04}, "that_level_with_the_lower_forms_one_hop_away_eV": {"r²SCAN": 0.24, "HSE06": 0.04, "DD-PBE0": -0.4, "HISS": -0.15, "HSE06, relaxed": 0.0}, "stable_charge_at_the_conduction_edge,_before_any_hop": {"r²SCAN": "+2", "HSE06": "+2", "DD-PBE0": "0", "HISS": "0", "HSE06, relaxed": "+2"}, "those_methods_agree_on_it": false, "levels_with_every_charge_at_the_chosen_site_eV": {"(+2/0)": {"r²SCAN": -0.32, "HSE06": -0.61, "DD-PBE0": -1.16, "HISS": -1.19, "HSE06, relaxed": -0.65}}, "notes": ["At charge +2, it settled further once its search was pooled with another in this cell.", "At charge +2, the film doesn't go back once the defect is undone, but in r²SCAN stays 0.29 eV over where it began.", "At charge 0, the film doesn't go back once the defect is undone, but in r²SCAN stays 0.38 eV over where it began."], "note_on_the_runs": "A run of rough relaxations has up to four, with the time of all and the steps of the longest.", "run_times": ["rough r²SCAN relaxations of a search, in our DFT code, 38 runs (179 to 180 atoms): 107 to 2,152 s each on 4 vCPUs (AMD EPYC, AMD EPYC 9755, Intel Xeon).", "relaxations with a learned potential, and not DFT, 2 runs (179 atoms): 4 to 5 s each on one shared H100.", "r²SCAN relaxation and single point, in our DFT code, 6 runs (179 to 180 atoms): 176 to 2,049 s each on 8 vCPUs (AMD EPYC, AMD EPYC 9755, Intel Xeon).", "single points in HSE06, DD-PBE0, HISS, with the search for lower states, in our DFT code, 4 runs (179 atoms): 42 to 126 s each on one H100.", "HSE06 relaxation and single point, in our DFT code, 3 runs (179 atoms): 21 to 32 s each on one H100.", "HSE06 relaxation and single point, in our DFT code (179 atoms): 3,355 s on 16 vCPUs (Intel Xeon 6975P-C).", "the molecule O₂ in each method, in our DFT code (2 atoms): 52 s on one H200.", "r²SCAN force constants by finite differences, in our DFT code (180 atoms): 212 s on 8 vCPUs (AMD EPYC).", "rough r²SCAN relaxations of a search, in our DFT code (180 atoms): 9 s on one H200.", "r²SCAN relaxation and single point, in our DFT code (180 atoms): 15 s on one H200.", "single points in HSE06, DD-PBE0, HISS, with the search for lower states, in our DFT code (180 atoms): 36 s on one H200.", "HSE06 relaxation and single point, in our DFT code (180 atoms): 20 s on one H200.", "single points in r²SCAN, HSE06, DD-PBE0, HISS, with the search for lower states, in our DFT code (180 atoms): 120 s on one H200.", "single points in HSE06, with the search for lower states, in our DFT code (180 atoms): 35 s on one H200."]}